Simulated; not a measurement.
{"formula": "SrHfO3", "space_group": "Imma", "property": "Bader charges", "method": {"name": "r²SCAN, with Bader's analysis of the density", "program": "our DFT code", "known_error": "In our tests on over 100 crystals, our DFT code's and VASP's mean charges of an element differed by 0.01 e in the median, and by about 0.3 e at most, in perchlorates, where our DFT code's match a calculation with all the electrons."}, "notes": ["A Bader charge is not an oxidation state: in a salt it's usually smaller, and in an alloy it also counts how the atoms share the space.", "Our own script averages the atoms' charges, and gives any maximum of the density on a bond between two like atoms of a non-metal or metalloid to those atoms.", "The values leave out spin–orbit coupling.", "The remaining notes are on the crystal's structure and ground state.", "The gap in r²SCAN is typically 20 to 30% too narrow, by our tests."], "structure": {"cell": {"a": 5.791, "b": 8.135, "c": 5.809}, "sites": [["Sr", "4e", 0, 0.25, 0.4912], ["Hf", "4a", 0, 0, 0], ["O", "4e", 0, 0.25, 0.9233], ["O", "8g", 0.25, 0.0417, 0.25]], "relaxed_in": "r²SCAN", "starting_structure": "a calculated one from the Materials Project"}, "values": {"mean_charges_e": {"Sr": 1.62, "Hf": 2.68, "O": -1.44}, "mean_basin_volumes_Å3": {"Sr": 16.4, "Hf": 9.7, "O": 14.1}}, "ground_state": {"method": "r²SCAN", "program": "our DFT code", "energy_above_hull_meV_per_atom": 0, "magnetic_order": "none"}, "run_times": {"this_property": ["Our DFT code, r²SCAN single point with Bader charges (10 atoms, 300 k-points): 17 s on 4 vCPUs (AMD EPYC)."]}}